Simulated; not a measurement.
{"formula": "Ti2PdPt", "space_group": "P4/mmm", "property": "altermagnetism and spin splitting", "method": {"name": "r²SCAN", "program": "dft", "known_error": "Its classing of a given order agreed with a second analysis for all 137 antiferromagnets in our tests, so it is as sure as the calculated order and structure."}, "notes": ["The values leave out spin–orbit coupling.", "The remaining notes are on the crystal's structure and ground state.", "r²SCAN can give a metal moments that are too large, or that the real one lacks, and can choose the wrong order."], "values": {"is_altermagnet": false, "largest_spin_moment_within_a_sphere_μB": 0.62}, "structure": {"cell": {"a": 4, "c": 3.849}, "sites": [["Ti", "2e", 0, 0.5, 0.5], ["Pd", "1a", 0, 0, 0], ["Pt", "1c", 0.5, 0.5, 0]], "relaxed_in": "r²SCAN", "starting_structure": "a calculated one from the Alexandria database"}, "ground_state": {"method": "r²SCAN", "program": "dft", "energy_above_hull_meV_per_atom": 24, "magnetic_order": "antiferromagnetic"}, "notes_on_the_results": {"notes": ["In the calculated order, spins are parallel out to 2.83 Å, and opposed in all of the Ti–Ti pairs at 3.85 Å and in none at 4.00 Å. The real crystal's pattern can be another.", "It isn't an altermagnet, since a translation takes one spin's atoms to the other's, which makes the two spins' bands the same at every k-point. None of the orders that were searched is one."]}}